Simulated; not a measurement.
{"conductor": "CoSi (B20)", "boundary": "Σ9 (114) twin boundary", "disorientation_deg": 38.9, "series": ["The resistance of grain boundaries in CoSi (B20): twins by 180° on planes through [1-10]", "The resistance of grain boundaries in CoSi (B20): the misorientation of the (114) twin, on other planes through [1-10]", "The resistance of the Σ9 (114) twin boundary in cubic conductors"], "method": "Landauer transmission at zero bias between two semi-infinite perfect crystals, from plane-wave PAW DFT in our DFT code, in r²SCAN, PBEsol and LDA, all on one structure. The junction's potential comes from a slab of 532 atoms, with about 25 Å or more of each crystal, k-points that span 38 Å or more, Fermi–Dirac occupations at 300 K and no search for lower electronic states. Each crystal's potential comes from a bulk run of its own. The plane waves fade out smoothly around 510 eV in r²SCAN, 390 eV in PBEsol and 510 eV in LDA. The conductance per area, G, is averaged over the electrons' energies at 300 K, with the atoms at rest, and is summed over 570 inequivalent k-points in r²SCAN, which the program refined. With G₁ and G₂ the perfect crystals' ballistic conductances, the specific resistance is 1/G − (1/G₁ + 1/G₂)/2, a formula that takes the arriving electrons' directions to be randomised. G is both spins' sum, as if they mixed freely in the crystals. 1 fΩ m² is 10⁻¹⁵ Ω m². In r²SCAN, PBEsol and LDA we left out the program's second self-consistent run, at 300 K and on refined k-points.", "structure_found_by": "The clean boundary is flat, ordered and at 0 K. 4,280 trials on interatomic potentials, ranked by the learned potential PET-MAD, proposed its forms, at the crystal's own composition. r²SCAN relaxed the best in a periodic bicrystal, whose boundaries are about 13 Å apart, and this is the lowest that ended soundly, or the simplest that ties with it. It was then set between two perfect crystals at r²SCAN's lattice, which were held at the offset of that bicrystal's grains, and r²SCAN relaxed the 19 Å between them again, in a slab with about 7 Å or more of each.", "tests": "On 15 ordered grain boundaries in 11 conductors, 25 Å of each crystal in the slab changed the resistance by at most 0.5%. Relaxing a region about 10 Å thicker around each of those boundaries changed its resistance by at most 2%. As a second code, SIESTA with TBtrans repeated 200 of our smaller ordered boundaries in PBEsol, on the same structures and by the same formula. Of those, 95 had a guest, and 183 were drawn at random. It gave no result on 2 more. Our DFT code's whole resistance differed from SIESTA's by a median 1.3%, and by at most 20%.", "lab_check": "We found no usable measurement of the resistance of a boundary or fault in such a compound. On elemental metals' clean boundaries this method missed its lab check, as in earlier studies, since real polycrystals resisted up to several times as much.", "doubts": ["Some of these results are doubtful; see the notes after them."], "results": {"r²SCAN": {"specific_resistance_fOhm_m2": 44.7, "conductance_per_fOhm_m2": 0.01667, "perfect_crystal's_ballistic_conductance_per_fOhm_m2": 0.0657, "percent_of_channels_reflected": 74.6, "specific_resistance_by_spin_fOhm_m2": {"up": 81.7, "down": 95.0}, "program's_estimate_of_the_k_sum's_error_in_the_conductance_percent": 0.9}, "PBEsol": {"specific_resistance_fOhm_m2": 27.4, "conductance_per_fOhm_m2": 0.02453, "perfect_crystal's_ballistic_conductance_per_fOhm_m2": 0.075, "percent_of_channels_reflected": 67.3, "specific_resistance_by_spin_fOhm_m2": {"up": 54.6, "down": 54.6}, "program's_estimate_of_the_k_sum's_error_in_the_conductance_percent": 0.9}, "LDA": {"specific_resistance_fOhm_m2": 25.9, "conductance_per_fOhm_m2": 0.02582, "perfect_crystal's_ballistic_conductance_per_fOhm_m2": 0.0782, "percent_of_channels_reflected": 67.0, "specific_resistance_by_spin_fOhm_m2": {"up": 51.2, "down": 51.2}, "program's_estimate_of_the_k_sum's_error_in_the_conductance_percent": 0.9}}, "range_across_methods_as_percent_of_their_mean": 57.5, "resistivity_that_one_such_boundary_across_a_line_every_10_nm_would_add_uOhm_cm": {"r²SCAN": 447, "PBEsol": 274, "LDA": 259}, "copper_calculated_likewise": {"boundary": "Σ5 (210)[001] symmetric tilt boundary", "specific_resistance_fOhm_m2": {"r²SCAN": 0.142, "PBEsol": 0.14, "LAK": 0.146}, "this_boundary's_over_that": {"r²SCAN": 310, "PBEsol": 200}}, "the_boundary": {"about": "In r²SCAN, for the clean boundary in the periodic bicrystal. A bond joins unlike atoms within 2.99 Å. An atom is disturbed if its neighbours lie, as a root mean square, over a tenth of the shortest bond from their places in either grain.", "lattice_constants_A": [4.382, 4.382, 4.382], "energy_J_m2": 1.474, "excess_volume_A3_per_A2": 0.28, "repeat's_area_A2": 81.5, "the_boundary's_plane_is": "no mirror or glide plane", "disturbed_atoms_per_nm2": 39.3, "net_bonds_missing_per_nm2": 9.8, "shortest_distances_A": {"bicrystal": {"Co–Co": 2.47, "Co–Si": 2.16, "Si–Si": 2.28}, "bulk": {"Co–Co": 2.7, "Co–Si": 2.29, "Si–Si": 2.71}}}, "its_electrons": {"method": "r²SCAN", "percent_reflected_at_0.15_eV_below_the_Fermi_level_at_it_and_0.15_eV_above": [80, 67, 54], "least_and_most_Bader_charge_e": {"between_the_crystals": {"Co": [-0.8, -0.29], "Si": [0.36, 0.77]}, "in_the_lower_crystal": {"Si": 0.53, "Co": -0.53}}, "least_and_most_moment_muB": {"Co": [-0.23, 0.74], "Si": [-0.04, 0.01]}}, "structure": {"repeat_in_the_plane_A": [[6.1976, 0.0, 0.0], [0.0, 13.1471, 0.0]], "lower_crystal": {"fills_the_heights_below_A": 3.266, "vectors_A": [[6.1976, 0.0, 0.0], [0.0, 13.1471, 0.0], [-3.0988, 2.9216, 1.0329]], "atoms_A": [["Co", -0.467, 4.943, 4.889], ["Co", -2.017, 6.893, 7.902], ["Co", 0.18, 8.169, 7.0], ["Co", 0.435, 5.978, 8.549], ["Si", -0.467, 8.001, 9.215], ["Si", 1.082, 6.177, 6.246], ["Si", -1.047, 4.806, 7.215], ["Si", -1.436, 6.998, 5.665]]}, "atoms_between_A": [["Co", 3.533, 4.516, 3.385], ["Si", 4.762, 1.153, 3.602], ["Co", 4.182, 8.352, 3.77], ["Co", 2.632, 2.021, 3.859], ["Co", 3.281, 12.553, 3.903], ["Si", 2.631, 6.541, 4.049], ["Si", 2.053, 9.191, 4.116], ["Si", 1.084, 0.332, 4.179], ["Co", 0.437, 7.439, 4.416], ["Si", 1.66, 4.073, 4.634], ["Co", 1.087, 11.276, 4.806], ["Co", 5.727, 4.94, 4.888], ["Co", 0.178, 2.323, 4.933], ["Si", 5.735, 9.468, 5.082], ["Si", 5.156, 12.111, 5.154], ["Si", 4.178, 3.252, 5.213], ["Co", 3.544, 10.363, 5.445], ["Si", 4.76, 6.994, 5.663], ["Co", 4.181, 1.048, 5.843], ["Co", 2.636, 7.863, 5.919], ["Co", 3.272, 5.246, 5.966], ["Si", 2.637, 12.388, 6.12], ["Si", 2.048, 1.88, 6.186], ["Si", 1.08, 6.171, 6.24], ["Co", 0.439, 0.137, 6.491], ["Si", 1.676, 9.926, 6.693], ["Co", 1.068, 3.966, 6.872], ["Co", 5.75, 10.794, 6.967], ["Co", 0.185, 8.17, 6.982], ["Si", 5.726, 2.151, 7.148], ["Si", 5.137, 4.799, 7.213], ["Si", 4.198, 9.107, 7.26], ["Co", 3.522, 3.052, 7.515], ["Si", 4.77, 12.847, 7.742], ["Co", 4.172, 6.887, 7.907], ["Co", 2.627, 0.561, 8.001], ["Co", 3.298, 11.106, 8.024], ["Si", 2.615, 5.066, 8.178], ["Si", 2.053, 7.731, 8.227], ["Si", 1.108, 12.03, 8.332], ["Co", 0.416, 5.968, 8.549], ["Si", 1.647, 2.597, 8.772], ["Co", 1.142, 9.841, 8.938], ["Co", 5.695, 3.455, 9.015], ["Co", 0.202, 0.849, 9.103], ["Si", 5.77, 8.027, 9.167], ["Si", 5.196, 10.714, 9.303], ["Si", 4.156, 1.783, 9.347], ["Co", 3.559, 8.96, 9.518], ["Si", 4.734, 5.468, 9.817], ["Co", 4.208, 12.753, 9.971], ["Co", 2.596, 6.382, 10.052], ["Co", 3.206, 3.762, 10.118], ["Si", 2.727, 10.967, 10.271], ["Si", 1.013, 4.666, 10.352], ["Si", 2.054, 0.406, 10.43], ["Co", 0.462, 11.846, 10.718], ["Si", 1.712, 8.429, 10.827], ["Co", 5.832, 9.35, 11.013], ["Co", 1.034, 2.519, 11.05], ["Si", 4.212, 7.594, 11.092], ["Co", 0.129, 6.688, 11.091], ["Si", 5.718, 0.769, 11.297], ["Si", 5.038, 3.305, 11.359], ["Co", 3.569, 1.543, 11.645], ["Co", 4.123, 5.458, 12.171], ["Co", 3.427, 9.461, 12.253], ["Co", 2.802, 12.175, 12.259], ["Si", 1.263, 10.386, 12.266], ["Si", 2.003, 6.008, 12.279], ["Si", 5.0, 11.244, 12.392], ["Si", 2.622, 3.444, 12.451], ["Co", 0.253, 4.413, 12.68], ["Si", 4.556, 7.559, 13.342], ["Co", 5.053, 0.316, 13.354], ["Si", 0.438, 2.156, 13.383], ["Si", 1.021, 12.715, 13.586], ["Co", 5.919, 9.35, 13.604], ["Co", 0.506, 6.816, 13.625], ["Si", 2.042, 8.416, 13.791], ["Co", 2.643, 1.325, 13.919], ["Co", 2.0, 10.633, 14.376], ["Si", 1.504, 4.732, 14.411], ["Co", 3.562, 3.823, 14.479], ["Co", 2.975, 6.449, 14.544], ["Si", 5.132, 5.442, 14.58], ["Si", 3.504, 12.421, 14.603], ["Si", 4.107, 9.819, 14.743], ["Co", 5.763, 11.583, 14.979], ["Si", 4.518, 1.798, 15.129], ["Co", 0.461, 0.91, 15.395], ["Co", 6.034, 3.511, 15.443], ["Co", 5.14, 7.682, 15.503], ["Si", 0.473, 9.533, 15.731], ["Si", 2.03, 2.591, 15.777], ["Si", 1.088, 6.88, 15.84], ["Co", 2.683, 8.631, 16.092], ["Si", 1.415, 11.998, 16.247], ["Co", 3.55, 11.138, 16.53], ["Co", 2.873, 0.601, 16.531], ["Co", 2.045, 4.796, 16.535], ["Si", 3.598, 6.597, 16.771], ["Si", 4.183, 3.95, 16.777], ["Si", 5.093, 12.821, 16.804], ["Co", 5.782, 5.693, 17.118], ["Si", 4.54, 9.084, 17.334], ["Co", 5.115, 1.863, 17.417], ["Co", 6.013, 10.839, 17.594], ["Co", 0.48, 8.208, 17.601], ["Si", 0.456, 3.662, 17.737], ["Si", 1.037, 1.043, 17.802], ["Si", 2.019, 9.9, 17.903], ["Co", 2.67, 2.778, 18.109], ["Si", 1.442, 6.146, 18.376], ["Co", 2.01, 12.109, 18.491], ["Co", 3.583, 5.268, 18.619], ["Co", 2.924, 7.902, 18.66], ["Si", 3.566, 0.763, 18.762], ["Si", 4.144, 11.273, 18.85], ["Si", 5.125, 6.965, 18.938], ["Co", 5.757, 13.018, 19.137], ["Si", 4.536, 3.217, 19.364], ["Co", 5.117, 9.184, 19.555], ["Co", 0.461, 2.356, 19.617], ["Co", 6.021, 4.965, 19.684], ["Si", 0.465, 10.998, 19.818], ["Si", 1.052, 8.342, 19.906], ["Si", 2.017, 4.04, 19.948], ["Co", 2.663, 10.098, 20.192], ["Si", 1.433, 0.309, 20.397], ["Co", 2.022, 6.25, 20.591], ["Co", 3.563, 12.592, 20.652], ["Co", 2.918, 2.052, 20.7], ["Si", 3.57, 8.07, 20.864], ["Si", 4.151, 5.412, 20.93], ["Si", 5.112, 1.126, 20.976], ["Co", 5.763, 7.168, 21.233], ["Si", 4.534, 10.538, 21.437], ["Co", 5.117, 3.325, 21.613], ["Co", 0.467, 9.672, 21.698], ["Co", 6.017, 12.287, 21.738], ["Si", 0.468, 5.14, 21.892], ["Si", 1.049, 2.497, 21.953], ["Si", 2.016, 11.357, 22.012]], "upper_crystal": {"fills_the_heights_above_A": 22.139, "vectors_A": [[-6.1976, 0.0, 0.0], [0.0, -13.1471, 0.0], [3.0988, -2.9216, 1.0329]], "atoms_A": [["Co", 6.665, 8.204, 17.564], ["Co", 8.214, 6.254, 20.578], ["Co", 6.018, 4.978, 19.675], ["Co", 5.762, 7.169, 21.225], ["Si", 6.665, 5.146, 21.89], ["Si", 5.115, 6.97, 18.921], ["Si", 7.245, 8.341, 19.89], ["Si", 7.634, 6.15, 18.341]]}}, "notes_on_the_results": {"doubts": ["In r²SCAN, PBEsol and LDA: a crystal has few channels. ", "In r²SCAN: the program warned of cutoff below recommended.", "In PBEsol and LDA: the program warned of lost moment.", "In the transmission's longer slab r²SCAN leaves a force of 0.10 eV/Å on a relaxed atom."]}, "run_times": ["r²SCAN relaxation between two leads, in our DFT code, in which at least one calculation stopped for want of memory: 851 s on 32 vCPUs (AMD EPYC).", "r²SCAN relaxation between two leads, in our DFT code (252 atoms): 103 s on one H100.", "transmission in our DFT code, with no result as it ran out of memory, 9 runs: 36 to 1,198 s each on one H100.", "r²SCAN transmission in our DFT code, in which at least one calculation stopped for want of memory, 4 runs: 3 to 486 s each on 32 vCPUs (AMD EPYC, Intel Xeon).", "PBEsol transmission in our DFT code, in which at least one calculation stopped for want of memory: 4 s on 32 vCPUs (AMD EPYC).", "PBEsol transmission in our DFT code, 2 runs (532 atoms): 6,135 to 10,055 s each on one H100.", "LDA transmission in our DFT code, in which at least one calculation stopped for want of memory, 4 runs: 3 to 450 s each on 32 vCPUs (AMD EPYC, Intel Xeon).", "r²SCAN transmission in our DFT code (532 atoms): 6,589 s on one H100.", "LDA transmission in our DFT code (532 atoms): 5,281 s on one H100."]}